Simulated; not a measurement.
{"property": "core-level binding energies and their shifts (XPS)", "surface": "bare TiN(100)", "species": "SiMeCl3 (trichloro(methyl)silane), adsorbed whole. 3 of its Cl are each bonded to 1 Ti of the surface; its Si is bonded to 1 N of the surface.", "structure_from": "r²SCAN+rVV10 in our DFT code relaxed it, after a search with a learned potential. It's the lowest structure found in which the adsorbate stays whole, but the search also met a lower product of a reaction. In that functional it lies at -1.78 eV from the clean slab and the free adsorbate.", "series": ["Core levels after adsorption of the methylchlorosilanes on bare TiN(100), changing the number of Cl", "Core levels after adsorption of SiMeCl3 on the metals, nitrides and oxides that meet in selective deposition, changing the surface"], "slab": "The slab was cut from the bulk crystal, with 4 atomic layers. The lowest 2 are held at the bulk's places. Here its cell has 52 Ti, 52 N, Si, C, 3 H and 3 Cl in all, on 1.16 nm², which makes 0.86 of the added species per nm².", "definition": "A binding energy is the energy that takes one electron out of that atom's core shell, with the other electrons relaxed and the nuclei held, as in the main line of an X-ray photoelectron spectrum (XPS). It counts from the Fermi level. For a shift from a gas, the clean face's work function is added. A shift is this line less the other, so that a positive one is a higher binding energy. Its initial-state part is the change in the depth of the shell's Kohn–Sham level without a hole, and its final-state part is the rest, which is negative where the hole is better screened. Satellites, multiplets and vibrations are left out.", "method": "Plane-wave PAW DFT in VASP 6.6.1, in r²SCAN, RPBE and PBEsol, all on that one structure, with a cutoff of 450 eV, real-space projectors, Gaussian smearing of 0.15 eV, a Γ-centred 3×3 mesh, and the Coulomb kernel cut off across the vacuum. The PAW files are Ti_sv, N_GW, Si_GW, C, H and Cl_GW. Each energy is the difference of two self-consistent total energies, with and without the hole (ΔSCF). The hole is spherical and has no spin, and the rest of the core is frozen. The runs have no spin. The electron goes to the Fermi level. Our own classical correction, for a charge and its mirror image with the calculated dipole, takes out the repulsion of the hole's periodic images. Charges are Bader's, from critic2, and count the hole's own. They're only a rough guide to a shift, since a hole makes its atom's basin swell, and the border between two atoms of one element moves easily. So a species' gain of Bader electrons overstates what the hole draws from the slab, most of all where its atom is bonded to the surface. A bond here is a distance within about 0.4 Å of the sum of two covalent radii.", "scale": "The calculation gives only differences, so each functional is made to match one measured line of each element, which no shift depends on: Si 2p3/2 at 107.1 eV in SiH4 gas (our estimate from the 107.3 eV that Ozaki et al., 2016 give for Si 2p, which we take for the doublet's centre); Cl 2p3/2 at 207.39 eV in HCl gas (as given by Beach, 1985); C 1s at 290.84 eV in CH4 gas (as given by Wang and Chong, 2025); Ti 2p3/2 at 453.8 eV from the Fermi level in titanium (as given by the X-Ray Data Booklet); N 1s at 405.52 eV in NH3 gas (as given by Jana and Herbert, 2023).", "known_errors": "Our lab check was on faces of metals, clean and with atoms or small molecules. r²SCAN missed 19 measured shifts of the substrate's own top atoms by 0.07 eV on average, or 20% of their mean size (RPBE by 0.06 eV and PBEsol by 0.06 eV), and by 0.1 at most, and had the right sign in 15 of the 15 of 0.2 eV or more. It missed 34 binding energies by 0.20 eV on average, or 0.05% (RPBE by 0.26 eV and PBEsol by 0.27 eV), and by 0.7 at most. In a change of those from one species or surface to another it missed by 0.29 eV, or 23% of the changes' mean size. That met our own marks. It had no case like this one, with such a species on this sort of substrate, so these values' errors may be larger. The scale of Ti is set in a metallic crystal, and carries over to other materials less well. On such scales r²SCAN's binding energies of gases were off from measurements by -0.1 to +0.1 eV for Sn, -1.2 to -0.3 eV for Ti, -1.1 to -0.3 eV for Cr, +0.3 to +0.4 eV for Fe and +0.2 to +0.9 eV for Co (at most 0.3%), and no other element was tested. A distance between such a line and another element's has that error too, and shifts between like compounds should be surer. On the molecules by which we chose the PAW files, r²SCAN's shifts differed on average from those of all-electron PySCF, whose whole core relaxes, by 0.18 eV for Si (7%; 6 molecules; 0.11 eV in the final-state part alone), 0.09 eV for Cl (3%; 7 molecules; 0.03 eV in the final-state part alone), 0.05 eV for C (1%; 10 molecules; 0.03 eV in the final-state part alone), 0.09 eV for Ti (3%; 3 molecules; 0.10 eV in the final-state part alone) and 0.04 eV for N (1%; 8 molecules; 0.02 eV in the final-state part alone). In tests on Al, Cu or Ru, a line moved by 0.02 eV on average and 0.07 at most with the holes twice as far apart, at the same coverage (6 holes, in PBEsol); by 0.01 eV on average and 0.02 at most with a finer k-mesh (6 holes, in PBEsol); by 0.04 eV on average and 0.14 at most with a cutoff of 600 eV and exact projectors (6 holes, in r²SCAN). At the top of a tall species the holes' distance moved one by 0.11 eV. No thicker slab of a metal was tested. No shift of a surface species from a free molecule was checked against measurements, and such a one also has the error of the face's vacuum level. The lines are for this coverage, and include the field of the species in the other cells. In three PBEsol tests outside metals, a quarter of the coverage moved a line by 0.14 to 0.37 eV, or 14 to 27% of the species' change to the vacuum level. A line also depends on its structure: bonds 0.02 Å shorter moved one molecule's Hf 4f by 0.22 eV.", "substrate": {"about": "Its own lines are of a hole in a supercell of 128 atoms of the bulk crystal, at the slab's calculated lattice. The scales' crystals have lattices of their own, so even a pure metal's line can differ a little from the one that sets its scale.", "binding_energy_eV": {"Ti 2p3/2": {"r²SCAN": 454.73, "RPBE": 454.75, "PBEsol": 454.76}, "N 1s": {"r²SCAN": 397.22, "RPBE": 397.22, "PBEsol": 397.43}}, "clean_face's_work_function_eV": {"r²SCAN": 2.71, "RPBE": 2.63, "PBEsol": 2.91}, "work_function_with_the_species_in_r²SCAN_eV": 3.4}, "lines": [{"line": "Si 2p3/2", "atom": "Si1", "which_is": "Si in SiMeCl3, bonded to C and 3 Cl, and to N of the surface", "atoms_like_it_with_itself": 1, "bond_lengths_ang": {"C": [1.88], "Cl": [2.17, 2.34, 2.35], "surface N": [1.72]}, "height_over_the_clean_face's_outermost_heavy_atom_ang": 2.0, "binding_energy_eV": {"r²SCAN": 102.44, "RPBE": 102.24, "PBEsol": 102.24}, "shifts": [{"from": "free SiMeCl3's Si bonded to C and 3 Cl", "eV": {"r²SCAN": -4.01, "RPBE": -4.06, "PBEsol": -3.86}, "initial-state_part_in_r²SCAN_eV": -1.06, "final-state_part_in_r²SCAN_eV": -2.95}], "in_r²SCAN": {"bader_charge_without_and_with_the_hole_e": [2.79, 1.87], "species'_gain_of_bader_electrons_with_the_hole": 1.04, "correction_for_the_hole's_images_already_included_eV": 0.0}}, {"line": "Cl 2p3/2", "atom": "Cl2", "which_is": "Cl in SiMeCl3, bonded to Si, and to Ti of the surface", "atoms_like_it_with_itself": 2, "bond_lengths_ang": {"Si": [2.35], "surface Ti": [2.52]}, "height_over_the_clean_face's_outermost_heavy_atom_ang": 2.4, "binding_energy_eV": {"r²SCAN": 199.58, "RPBE": 199.49, "PBEsol": 199.46}, "shifts": [{"from": "free SiMeCl3's Cl bonded to Si", "eV": {"r²SCAN": -3.99, "RPBE": -4.07, "PBEsol": -3.9}, "initial-state_part_in_r²SCAN_eV": -1.58, "final-state_part_in_r²SCAN_eV": -2.41}], "in_r²SCAN": {"bader_charge_without_and_with_the_hole_e": [-0.74, -0.06], "species'_gain_of_bader_electrons_with_the_hole": 0.44, "correction_for_the_hole's_images_already_included_eV": -0.04}}, {"line": "Cl 2p3/2", "atom": "Cl3", "which_is": "Cl in SiMeCl3, bonded to Si, and to Ti of the surface", "atoms_like_it_with_itself": 1, "bond_lengths_ang": {"Si": [2.17], "surface Ti": [2.71]}, "height_over_the_clean_face's_outermost_heavy_atom_ang": 2.6, "binding_energy_eV": {"r²SCAN": 200.18, "RPBE": 200.03, "PBEsol": 200.02}, "shifts": [{"from": "free SiMeCl3's Cl bonded to Si", "eV": {"r²SCAN": -3.39, "RPBE": -3.52, "PBEsol": -3.34}, "initial-state_part_in_r²SCAN_eV": -0.87, "final-state_part_in_r²SCAN_eV": -2.52}], "in_r²SCAN": {"bader_charge_without_and_with_the_hole_e": [-0.75, -0.11], "species'_gain_of_bader_electrons_with_the_hole": 0.62, "correction_for_the_hole's_images_already_included_eV": -0.02}}, {"line": "C 1s", "atom": "C4", "which_is": "C in SiMeCl3, bonded to 3 H and Si", "atoms_like_it_with_itself": 1, "bond_lengths_ang": {"H": [1.09, 1.09, 1.09], "Si": [1.88]}, "height_over_the_clean_face's_outermost_heavy_atom_ang": 2.9, "binding_energy_eV": {"r²SCAN": 285.13, "RPBE": 285.03, "PBEsol": 284.99}, "shifts": [{"from": "free SiMeCl3's C bonded to 3 H and Si", "eV": {"r²SCAN": -3.06, "RPBE": -3.17, "PBEsol": -3.04}, "initial-state_part_in_r²SCAN_eV": -0.89, "final-state_part_in_r²SCAN_eV": -2.17}], "in_r²SCAN": {"bader_charge_without_and_with_the_hole_e": [-0.81, -1.44], "species'_gain_of_bader_electrons_with_the_hole": 0.49, "correction_for_the_hole's_images_already_included_eV": -0.06}}, {"line": "Ti 2p3/2", "atom": "Ti5", "which_is": "surface Ti bonded to 5 N, and to Cl of the species", "atoms_like_it_with_itself": 3, "bond_lengths_ang": {"N": [2.01, 2.07, 2.12, 2.15, 2.27], "species Cl": [2.52]}, "height_over_the_clean_face's_outermost_heavy_atom_ang": -0.1, "binding_energy_eV": {"r²SCAN": 454.78, "RPBE": 454.79, "PBEsol": 454.79}, "shifts": [{"from": "the substrate's own line", "eV": {"r²SCAN": 0.06, "RPBE": 0.03, "PBEsol": 0.03}, "initial-state_part_in_r²SCAN_eV": 0.15, "final-state_part_in_r²SCAN_eV": -0.09}], "in_r²SCAN": {"bader_charge_without_and_with_the_hole_e": [1.83, 1.45], "correction_for_the_hole's_images_already_included_eV": 0.0}}, {"line": "N 1s", "atom": "N6", "which_is": "surface N bonded to 5 Ti, and to Si of the species", "atoms_like_it_with_itself": 1, "bond_lengths_ang": {"Ti": [2.25, 2.27, 2.27, 2.27, 2.44], "species Si": [1.72]}, "height_over_the_clean_face's_outermost_heavy_atom_ang": 0.3, "binding_energy_eV": {"r²SCAN": 397.63, "RPBE": 397.56, "PBEsol": 397.75}, "shifts": [{"from": "the substrate's own line", "eV": {"r²SCAN": 0.41, "RPBE": 0.35, "PBEsol": 0.32}, "initial-state_part_in_r²SCAN_eV": 0.07, "final-state_part_in_r²SCAN_eV": 0.34}], "in_r²SCAN": {"bader_charge_without_and_with_the_hole_e": [-2.07, -1.65], "correction_for_the_hole's_images_already_included_eV": -0.01}}], "agreement_of_the_functionals": {"shifts_whose_sign_they_agree_on": 5, "shifts_whose_sign_they_disagree_on": 0, "other_shifts_within_0.1_eV_of_zero_in_one_or_more": 1, "their_mean_span": "0.13 eV, or 5% of the shifts' mean size"}, "clean_face's_top_atoms'_binding_energies_in_r²SCAN_eV": ["N bonded to 5 Ti, 0.0 Å deep: 396.83", "Ti bonded to 5 N, 0.2 Å deep: 454.80", "N bonded to 6 Ti, 2.2 Å deep: 397.44", "Ti bonded to 6 N, 2.2 Å deep: 454.55"], "structure": {"about": "In Å, with z along the outward normal. The atoms with lines are numbered, and the rest of the species and the slab's nearest atoms follow.", "cell_ang": [[10.77, 0.0, 0.0], [0.0, 10.77, 0.0], [0.0, 0.0, 21.0]], "atoms": ["Si1 0.00 0.00 0.00", "Cl2 2.25 0.52 0.42", "Cl3 -0.41 2.04 0.59", "C4 0.33 -1.65 0.84", "Ti5 -2.21 -0.40 -2.11", "N6 0.00 0.01 -1.72", "H -0.45 -2.38 0.59", "H 0.30 -1.51 1.92", "H 1.33 -2.02 0.59", "Cl -2.28 -0.38 0.42", "N -4.17 -0.81 -2.07", "N -2.07 -0.38 -4.17", "N -2.51 1.70 -2.09", "N -1.67 -2.48 -2.07", "Ti 0.42 -2.15 -2.17", "Ti 2.19 0.45 -2.11", "Ti -0.43 2.21 -2.12", "Ti -0.01 0.03 -4.16", "Ti -4.12 -0.80 -4.20", "Ti -4.59 1.28 -2.20", "Ti -3.73 -2.89 -2.20", "N 2.49 -1.65 -2.07", "Ti -2.46 1.67 -4.19", "Ti -1.66 -2.43 -4.19", "N 1.66 2.53 -2.08", "N 4.16 0.86 -2.07", "N 0.40 -2.04 -4.17", "N 2.06 0.44 -4.17", "N -0.42 2.09 -4.16", "N 0.83 -4.12 -2.03", "N -0.84 4.18 -2.04", "N -4.56 1.27 -4.19", "N -3.73 -2.87 -4.19"]}, "run_times": ["the ground state of a slab in VASP, in PBEsol and then RPBE and then r²SCAN (112 atoms): 2,066 s on 16 vCPUs (Intel Xeon).", "a core hole of a slab in VASP, in PBEsol and then RPBE and then r²SCAN, 6 runs (112 atoms): 2,509 to 4,329 s each on 16 vCPUs (AMD EPYC, Intel Xeon)."]}